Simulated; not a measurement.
{"formula": "LaNi2AsN", "space_group": "Cmcm", "property": "vacancy", "of": {"defect": "La vacancy", "charge": 0}, "method": {"name": "r²SCAN supercell, relaxed in a fixed cell", "program": "dft", "known_error": "In 25 pure metals the vacancy's energy was 0.3 eV from the measured one on average and up to 1.1 eV off; no alloy or metallic compound was checked, and of magnetic compounds only two oxides, whose O vacancies were 0.3 and 0.9 eV too high."}, "notes": ["It is in a supercell of 60 atoms that repeats every 10.5 Å.", "In the compound the chemical potential of La is at most its element's, and wherever it is lower, the vacancy costs less by as much."], "values": {"formation_energy_with_its_atom_put_in_its_element_eV": 5.55, "the_same_with_no_atom_moved_eV": 6.57, "element_as": "double hcp La (space group P6_3/mmc)", "change_of_net_moment_muB": 0.0}, "structure": {"cell": {"a": 3.702, "b": 11.374, "c": 6.919}, "sites": [["La", "4c", 0, 0.4616, 0.25], ["Ni", "8f", 0, 0.1689, 0.0533], ["As", "4c", 0, 0.7319, 0.25], ["N", "4a", 0, 0, 0]], "relaxed_in": "r²SCAN", "starting_structure": "a calculated one from the Materials Project"}, "ground_state": {"method": "r²SCAN", "program": "dft", "energy_above_hull_meV_per_atom": 0, "magnetic_order": "none"}, "notes_on_the_results": {"notes": ["Relaxing moves the nearest atoms: 4 N by 0.20 Å outwards; 1 As by 0.16 Å inwards.", "A learned potential (PET-OMat) gave DFT its first guess, and found no other low minimum by pushing the atoms around this vacancy."]}, "run_times": {"this_property": ["The learned potential PET-OMat, relaxations of a supercell with a vacancy (59 atoms, 1 defect position): 29 s on 16 vCPUs (Intel Xeon).", "r²SCAN relaxation in a fixed cell, 2 runs (16 k-points): 32 s (59 atoms, 5 steps) and 40 s (60 atoms, 4 steps) on 16 vCPUs (Intel Xeon).", "r²SCAN single point, 5 runs: from 19 s (10 atoms, 1,152 k-points) to 4.0 min (59 atoms, 192 k-points) on 16 vCPUs (Intel Xeon), summing to 6.9 min.", "r²SCAN single point (10 atoms, 96 k-points): 10 s on 4 vCPUs (Intel Xeon).", "Together these used 2.3 vCPU-hours.", "Its runs, timed or not, include those on the perfect crystal, but not any shared ones behind its element's energy."]}}